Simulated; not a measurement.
{"formula": "SrMoO4", "space_group": "I4_1/a", "property": "a first look at the phonon spectrum and its stability", "method": {"name": "harmonic phonons in a learned potential, starting from the crystal as relaxed in r²SCAN", "program": "the learned potential PET-OMAD", "settings": {"potential": "PET-OMAD"}, "run_in": "PET-OMAD", "by_quantity": ["standard entropy: PET-OMAD, harmonic, on a structure that the potential relaxed and DFT didn't, at 298 K", "heat capacity: PET-OMAD, harmonic, at constant volume, on a structure that the potential relaxed and DFT didn't, at 298 K", "highest phonon at Γ without LO–TO splitting: PET-OMAD, harmonic, on a structure that the potential relaxed and DFT didn't"], "in_general": "The potential, and not DFT, relaxes the crystal. Force constants come from moving each atom in a supercell. A potential has no electric fields or spins, so the LO–TO splitting is missing. In PET-MAD, 14 of 217 non-magnetic crystals known at room temperature have imaginary modes, and nine in ten of the stable ones' entropies lie within 8% of measured ones (CRC Handbook; Robie and Hemingway, 1995). The potential gives the forces, and no DFT is run. Our own scripts relax the crystal, and find the force constants and frequencies at the calculated wavevectors. phonopy interpolates, and the scripts sum over its modes."}, "notes": ["Dispersion: every mode's frequency in cm⁻¹ along three lines from Γ, in the reciprocal axes of the conventional cell, up to the wave that doubles the primitive cell. A point with * is interpolated."], "values": {"has_no_imaginary_phonon_by_a_learned_potential": true, "lowest_optical_phonon_at_Γ_(negative_if_imaginary)_by_a_learned_potential_in_cm⁻¹": 90, "highest_phonon_at_Γ_without_the_LO_shift_by_a_learned_potential_in_cm⁻¹": 872, "lowest_phonon_among_the_waves_that_double_the_cell_(negative_if_imaginary)_by_a_learned_potential_in_cm⁻¹": 61, "most_imaginary_phonon_(negative_or_0_if_there_is_none)_by_a_learned_potential_in_cm⁻¹": 0, "top_of_the_phonon_spectrum_by_a_learned_potential_in_cm⁻¹": 888, "mean_phonon_frequency_by_a_learned_potential_in_cm⁻¹": 346, "ratio_of_the_lowest_phonon_gap's_upper_edge_to_its_lower_(1_if_there_is_no_gap)_by_a_learned_potential": 1.06, "zero-point_energy_by_a_learned_potential_in_meV_per_atom": 64.3, "vibrational_entropy_at_298_K_by_a_learned_potential_in_J/(K·mol_of_atoms)": 23.4, "harmonic_heat_capacity_at_298_K_by_a_learned_potential_in_J/(K·mol_of_atoms)": 19.3}, "structure": {"origin_choice": 2, "cell": {"a": 5.411, "c": 11.987}, "sites": [["Sr", "4a", 0, 0.25, 0.125], ["Mo", "4b", 0, 0.25, 0.625], ["O", "16f", 0.138, 0.0137, 0.7065]], "relaxed_in": "r²SCAN", "starting_structure": "a measured one from the Crystallography Open Database"}, "notes_on_the_results": {"notes": ["Harmonic phonons in the learned potential PET-OMAD, which learned PBEsol, from moving each atom in a supercell at least 10 Å across. The potential itself relaxed the crystal, to 14.35 Å³ per atom, and every value here is for that structure, which DFT didn't relax. The potential has no electric fields, so a polar insulator's LO–TO splitting is missing, and the top of its spectrum may be too low.", "Stability: no mode is imaginary at the wavevectors that were calculated, and the interpolation finds none between them, though it can miss a weak instability to a uniform strain.", "At Γ the optical modes are at 90, 111 (×2), 126 (×2), 135 (×2), 148, 158 (×2), 161, 179, 221, 229 (×2), 247, 303 (×2), 311, 315, 350, 365 (×2), 381, 385, 775, 785 (×2), 792 (×2), 829, 872 and 872 cm⁻¹. The whole spectrum's top is 888 cm⁻¹.", "On the zone's boundary, where a wave doubles the cell, the lowest mode at each point is 61 cm⁻¹ at q = (0, 0, 1), 65 cm⁻¹ at q = (1/2, 0, 1/2) and 76 cm⁻¹ at q = (1/2, 1/2, 0). The softest has 41% of its kinetic energy on Mo, 30% on Sr and 28% on O, and moves the atoms mostly perpendicular to c. Here q is in the reciprocal axes of the conventional cell.", "Branches, with each element's share of their kinetic energy: 18 from 0 to 234 cm⁻¹ (44% O, 33% Sr, 23% Mo); 10 from 247 to 390 cm⁻¹ (93% O); 8 from 770 to 888 cm⁻¹ (85% O, 15% Mo). The widest gap between them spans 380 cm⁻¹. The lowest gap runs from 234 to 247 cm⁻¹, and the frequency of its upper edge is 1.06 times that of its lower edge.", "The mean frequency is 346 cm⁻¹. By element it is 131 for Sr, 276 for Mo and 417 for O. At 298 K the root-mean-square displacement along one axis, averaged over all directions, is 0.088 Å for Sr, 0.085 Å for Mo and 0.110 Å for O.", "The zero-point energy is 64.3 meV per atom, and the vibrational free energy, with it, is 29 meV per atom at 298 K, −69 at 600 K and −255 at 1000 K. At 298 K the entropy is 23.4 and the heat capacity at constant volume 19.3 J/(K·mol of atoms), which is 77% of 3R. These leave out anharmonicity, thermal expansion and any part of the electrons or spins.", "Along (ζ, 0, 0), ζ = 0: 0 (×3), 90, 111 (×2), 126 (×2), 135 (×2), 148, 158 (×2), 161, 179, 221, 229 (×2), 247, 303 (×2), 311, 315, 350, 365 (×2), 381, 385, 775, 785 (×2), 792 (×2), 829, 872, 872; ζ = 1/2*: 66, 76, 92, 92, 107, 114, 119, 124, 139, 140, 150, 153, 175, 186, 186, 190, 205, 219, 285, 296, 308, 331, 335, 341, 359, 367, 369, 380, 774, 783, 790, 800, 816, 872, 873, 883; ζ = 1: 61 (×2), 82 (×2), 96 (×2), 118 (×2), 147 (×2), 148 (×2), 171 (×2), 187 (×2), 198 (×2), 313 (×2), 313 (×2), 338 (×2), 368 (×2), 377 (×2), 772 (×2), 805 (×2), 853 (×2), 878 (×2).", "Along (ζ, ζ, 0), ζ = 0: as above; ζ = 1/4*: 47, 54, 86, 98, 101, 109, 120, 123, 134, 135, 157, 158, 172, 175, 194, 197, 213, 233, 262, 293, 303, 323, 341, 344, 347, 366, 370, 390, 780, 786, 796, 802, 808, 832, 873, 879; ζ = 1/2: 76 (×2), 94 (×2), 109 (×2), 109 (×2), 139 (×2), 157 (×2), 170 (×2), 191 (×2), 219 (×2), 285 (×2), 315 (×2), 350 (×2), 353 (×2), 378 (×2), 785 (×2), 803 (×2), 833 (×2), 874 (×2).", "Along (0, 0, ζ), ζ = 0: as above; ζ = 1/2*: 36 (×2), 70, 93, 97 (×2), 126 (×2), 138 (×2), 148, 155, 165 (×2), 175, 208, 216 (×2), 276, 308 (×2), 322, 323, 344, 367 (×2), 380, 382, 777 (×2), 801 (×2), 812, 837, 871, 885; ζ = 1: 61 (×2), 82 (×2), 96 (×2), 118 (×2), 147 (×2), 148 (×2), 171 (×2), 187 (×2), 198 (×2), 313 (×2), 313 (×2), 338 (×2), 368 (×2), 377 (×2), 772 (×2), 805 (×2), 853 (×2), 878 (×2)."]}, "run_times": {"this_calculation": ["The learned potential PET-OMAD, relaxation, and finite-displacement phonons in a supercell (96 atoms, 72 displacements): 33 s on 4 vCPUs (AMD EPYC).", "phonopy, phonon spectrum and thermal properties from given force constants (12 atoms): 3 s on 4 vCPUs (AMD EPYC).", "phonopy, phonon dispersion from given force constants (12 atoms): 2 s on 4 vCPUs (AMD EPYC).", "Together these used 2.5 vCPU-minutes."]}}